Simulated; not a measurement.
{"formula": "Sc6Ru7Al16", "space_group": "Fm-3m", "property": "surface energy and work function", "of": {"face": "(1 1 1)", "terminations": ["3 Al, with Al at 0.19 Å beneath it as cut", "3 Sc, with 3 Al at 1.20 Å beneath it as cut"]}, "method": {"name": "r²SCAN on a slab", "program": "dft", "known_error": "In our r²SCAN tests, work functions were 0.2 eV too low on average and up to 0.7 (37 faces of 16 crystals), and five elements' mean surface energies within 21% of measurement; compounds' are untested."}, "notes": ["The surface stress is rough: in our test on one face of a metal, it went from 0.8 to 1.9 N/m with the mesh and the thickness.", "The cut breaks 18.3 Al–Al (2.75 to 2.97 Å), 18.3 Sc–Al (2.93 to 2.95 Å), 10.7 Ru–Al (2.51 to 2.70 Å), 9.1 Sc–Ru (3.12 Å) and 9.1 Sc–Sc (3.67 Å) bonds per nm², for the two new faces together.", "The slab's two sides differ, so its energy and stress are their means, and any pair of numbers is in the order of the terminations.", "The slab is bare and stoichiometric. A learned potential (PET-OMat) chose its cut and starting positions, from which r²SCAN relaxed it, with its middle held. A reconstruction may have been missed, and no other thickness was tried."], "structure": {"cell": {"a": 12.315}, "sites": [["Sc", "24e", 0.289, 0, 0], ["Ru", "4a", 0, 0, 0], ["Ru", "24d", 0, 0.25, 0.25], ["Al", "32f", 0.1205, 0.1205, 0.1205], ["Al", "32f", 0.3351, 0.3351, 0.3351]], "relaxed_in": "r²SCAN", "starting_structure": "a calculated one from the Materials Project", "slab": {"atoms": 58, "thickness_A": 14.2, "surface_cell": {"a": 8.71, "b": 8.71, "gamma": 120.0}}}, "values": {"mean_surface_energy_J_per_m2": 1.88, "work_function_eV": [4.22, 2.99], "mean_tensile_surface_stress_averaged_over_directions_N_per_m": 1.2, "outer_atoms_move_out_from_slab_middle_A": [{"Al": -0.1}, {"Sc": -0.33}]}, "ground_state": {"method": "r²SCAN", "program": "dft", "energy_above_hull_meV_per_atom": 11, "magnetic_order": "none"}, "notes_on_the_results": {"notes": ["Another cut of this face gives 1.79 J/m², as the mean of its two sides."]}, "run_times": {"this_property": ["The learned potential PET-OMat, first guess at the structure, which DFT may not use (29 atoms): 8 s on 4 vCPUs (AMD EPYC).", "The learned potential PET-OMat, screening and relaxations of candidate slabs, 4 runs: from 73 s (at most 112 atoms, 1 face) to 3.3 min (at most 200 atoms, 4 faces) on 16 vCPUs (AMD EPYC), summing to 8.5 min.", "r²SCAN relaxation in a fixed cell, 4 runs (cell with vacuum): from 41 s (58 atoms, 25 k-points, 6 steps) to 89 s (87 atoms, 15 k-points, 6 steps) on 16 vCPUs (AMD EPYC), summing to 3.9 min.", "r²SCAN single point, 4 runs (cell with vacuum): from 34 s (58 atoms, 49 k-points) to 98 s (87 atoms, 35 k-points) on 16 vCPUs (AMD EPYC), summing to 3.7 min.", "r²SCAN single point, 3 runs (29 atoms): from 1.9 min (539 k-points) to 3.6 min (525 k-points) on 4 vCPUs, summing to 8.3 min.", "r²SCAN relaxation in a fixed cell, 2 runs (cell with vacuum, 5 steps): 48 s (58 atoms, 25 k-points) and 2.3 min (87 atoms, 15 k-points) on 16 vCPUs (AMD EPYC).", "r²SCAN single point, 2 runs (cell with vacuum): 42 s (58 atoms, 49 k-points) and 3.0 min (87 atoms, 35 k-points) on 16 vCPUs (AMD EPYC).", "Together these used 6.7 vCPU-hours.", "These runs were for 6 cuts of its faces together."]}}